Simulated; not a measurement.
{"formula": "Rb2Be2Si2O7", "space_group": "Pnn2", "property": "effective masses", "method": {"name": "r²SCAN without spin–orbit coupling or phonons, as the bare bands' conductivity masses, averaged over each edge's carriers at 300 K", "program": "The DFT code and BoltzTraP2 26.3.1", "known_error": "We have no test on bands as narrow as its holes', whose masses depend strongly on the functional, and whose real carriers often hop as small polarons, while in our tests the electrons' masses of 12 semiconductors were 8% off HSE06's."}, "notes": ["A carrier's mass is the harmonic mean over directions.", "The distance to the next band is the least at one k-point, among the states within 0.1 eV of the edge.", "The remaining notes are on the crystal's structure and ground state.", "The gap in r²SCAN is typically 20 to 30% too narrow, by our tests."], "structure": {"cell": {"a": 5.146, "b": 8.307, "c": 8.917}, "sites": [["Rb", "2a", 0, 0, 0], ["Rb", "2b", 0, 0.5, 0.0518], ["Be", "4c", 0.0026, 0.257, 0.6869], ["Si", "4c", 0.0022, 0.1976, 0.3561], ["O", "2a", 0, 0, 0.3665], ["O", "4c", 0.0765, 0.2634, 0.5208], ["O", "4c", 0.215, 0.2461, 0.8064], ["O", "4c", 0.2166, 0.2499, 0.2334]], "relaxed_in": "r²SCAN", "starting_structure": "a calculated one from the Materials Project"}, "values": {"electron_mass_mₑ": 0.5, "electron_masses_by_direction_mₑ": {"along b": 0.46, "along c": 0.53, "along a": 0.54}, "electron_density_of_states_mass_mₑ": 0.5, "effective_density_of_conduction_states_at_300_K_per_cm3": 8.9e+18, "conduction_bottom_at": "Γ", "distance_to_the_next_conduction_band_eV": 1.45, "hole_mass_mₑ": 4.0, "hole_masses_by_direction_mₑ": {"along c": 3.3, "along a": 3.5, "along b": 6.4}, "hole_density_of_states_mass_mₑ": 3.8, "effective_density_of_valence_states_at_300_K_per_cm3": 1.9e+20, "valence_top_at": "Γ", "distance_to_the_next_valence_band_eV": 0.0}, "ground_state": {"method": "r²SCAN", "program": "dft", "energy_above_hull_meV_per_atom": 2, "magnetic_order": "none"}, "run_times": {"this_property": ["r²SCAN single point with band energies, 5 runs (26 atoms, 24 k-points): from 12 s (bands at 36 k-points) to 52 s (bands at 176 k-points) on 16 vCPUs, summing to 2.9 min.", "r²SCAN single point with band energies (26 atoms, 24 k-points, bands at 17 k-points): 26 s on 4 vCPUs (AMD EPYC).", "BoltzTraP2, band interpolation and Boltzmann transport (26 atoms, 9 bands, 352 irreducible k-points): 12 s on 4 vCPUs (Intel Xeon).", "Together these used 49 vCPU-minutes."]}}